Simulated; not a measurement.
{"formula": "Ti2PtSi2", "space_group": "Immm", "property": "relaxed structure and formation energy", "method": {"name": "r²SCAN", "program": "dft", "known_error": "On alloys and other crystals with few anions or none in our tests, it missed measured formation enthalpies by 0.05 eV per atom and volumes by 1.5% on average. Its competing phases and elements may have used any of our builds. Put on one zero, their energies agreed within 0.13 meV per atom in nine of ten, but about one magnetic run in fifty ended in another state."}, "notes": ["A learned potential took the relaxation's first steps, and DFT finished it. No distortion of lower symmetry was looked for, except any that an order of spins or orbitals brings, so the crystal may be unstable against one.", "The values with spin–orbit coupling rest on a further run, with no atom moved. All the others leave it out.", "The hull is built from a list of measured and predicted phases of these elements, in the same method. Most of those were relaxed by a learned potential and then loosely by DFT, which in a few left the potential's cell as it was.", "In our tests the cohesive energies of 22 transition metals missed by 0.4 eV per atom on average, and a compound carries its elements' errors in proportion.", "The states at the Fermi level are averaged over about 0.1 eV.", "The formation energy is relative to ω-Ti (lower in r²SCAN than its usual form), fcc Pt and diamond Si."], "values": {"formation_energy_eV_per_atom": -0.877, "energy_above_hull_meV_per_atom": 83, "cohesive_energy_eV_per_atom": 5.75, "band_gap_eV": 0.0, "states_at_fermi_level_per_eV_per_atom": 0.65, "unenhanced_sommerfeld_coefficient_mJ_per_K2_per_mol_of_atoms": 1.54, "density_g_per_cm3": 7.71, "volume_Å3_per_atom": 14.94, "magnetic_order": "none", "formation_energy_with_spin_orbit_eV_per_atom": -0.873, "band_gap_with_spin_orbit_eV": 0.0, "states_at_fermi_level_with_spin_orbit_per_eV_per_atom": 0.65, "dimensions_of_bonding": 3, "is_polar": false, "nearest_neighbours_Å": {"Si–Si": 2.29, "Pt–Si": 2.38, "Ti–Si": 2.67}, "neighbours": {"Ti": "6 Si (4 at 2.67 and 2 at 2.72 Å), 4 Pt (2 at 2.96 and 2 at 3.02 Å) and 5 Ti (1 at 3.05 and 4 at 3.31 Å)", "Pt": "4 Si at 2.38 Å and 8 Ti (4 at 2.96 and 4 at 3.02 Å) [distorted icosahedron]", "Si": "1 Si at 2.29 Å, 2 Pt at 2.38 Å and 6 Ti (4 at 2.67 and 2 at 2.72 Å)"}, "shortest_distances_of_other_pairs_Å": {"Pt–Pt": 3.75}, "lowest_mixture_of_other_formulas": [{"formula": "TiPtSi", "space_group": "Pnma", "share_of_atoms": 0.6, "formation_energy_eV_per_atom": -1.069, "structure_is_from": "the Materials Project"}, {"formula": "TiSi", "space_group": "Pnma", "share_of_atoms": 0.4, "formation_energy_eV_per_atom": -0.796, "structure_is_from": "the Materials Project"}], "energy_above_that_mixture_meV_per_atom": 83}, "structure": {"cell": {"a": 3.751, "b": 5.222, "c": 7.626}, "sites": [["Ti", "4i", 0, 0, 0.3003], ["Pt", "2b", 0, 0.5, 0.5], ["Si", "4g", 0, 0.2811, 0]], "relaxed_in": "r²SCAN", "before_relaxation": {"source": "a calculated one from the Alexandria database", "space_group": "Immm", "cell": {"a": 3.778, "b": 5.246, "c": 7.636}, "sites": [["Ti", "4i", 0, 0, 0.3003], ["Pt", "2b", 0, 0.5, 0.5], ["Si", "4g", 0, 0.2816, 0]]}}, "notes_on_the_results": {"notes": ["Another structure of this formula, one from Alexandria in space group P4/mbm, lies 62 meV per atom below the crystal. That structure has a formation energy of −0.939 eV per atom and 14.7 Å³ per atom, and is listed with 10 atoms in its primitive cell. On its own mesh of k-points, that structure's gap is zero in r²SCAN.", "No lower state came from starting with parallel or opposed spins."]}, "run_times": {"relaxation_and_ground_state": ["The learned potential PET-MAD, first guess at the structure, which DFT may not use (5 atoms): 11 s on 4 vCPUs (Intel Xeon).", "r²SCAN single point, 10 runs: from 7 s (5 atoms, 576 k-points, light settings) to 35 s (10 atoms, 270 k-points, spin-polarised, light settings) on 4 vCPUs (Intel Xeon), summing to 2.8 min.", "r²SCAN single point, 2 runs (10 atoms, 288 k-points, spin-polarised, light settings): 9 to 12 s each on 16 vCPUs (Intel Xeon).", "r²SCAN relaxation (5 atoms, 576 k-points, 5 steps): 17 s on 4 vCPUs (Intel Xeon).", "r²SCAN single point with band energies (5 atoms, 576 k-points, bands at 479 k-points): 31 s on 4 vCPUs (Intel Xeon).", "r²SCAN single point with density of states (5 atoms, 360 k-points, 2,880-point k-mesh for the density of states): 15 s on 4 vCPUs (Intel Xeon).", "r²SCAN+SOC single point with density of states (5 atoms, 360 k-points, 2,880-point k-mesh for the density of states): 8 s on 16 vCPUs (AMD EPYC).", "Together these used 24 vCPU-minutes."]}}